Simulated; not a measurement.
{"formula": "KNaCe2S4", "space_group": "Imma", "property": "orbital make-up of the electronic states", "method": {"name": "r²SCAN+rVV10, with Löwdin's projections of the states", "program": "our DFT code", "known_error": "In our tests on 61 crystals, our DFT code and VASP agreed within 0.05 eV on a centre and 1 point on a share nine times in ten, but another choice of orbitals often changes a share by 10 to 60% of itself, and typically moves a centre by 0.1 eV, or by 0.3 for an early metal's d and 0.7 for a metal's p."}, "notes": ["Our DFT code projects the states on free atoms' orbitals, made orthogonal by Löwdin's method, and our own script averages over energy, so counts and shares are approximate.", "A shell's centre is the mean energy of the middle 80% of its filled states, over all its element's atoms, and its marks are the means around their 10% and 90% points. Its count includes its share of the bonds, so a formally empty shell has one too.", "Energies are from the valence-band top, and states are counted down to −12 eV, or −17 for K 3p, Ce 5d and S 3p. A shell may have gaps between its marks, so its centre is a mean and needn't be a level. Weight in a distant band can pull a mark far out, and the centre too.", "The shares of the highest filled and the lowest empty state are means over any states that are degenerate with them. Those within 0.3 eV can differ, since a flatter band nearby can outweigh that state.", "The rest of the states lies in shells that aren't named, such as most elements' outer s, or in no orbital, as between the atoms. Most metals' empty p shells aren't projected on, so their neighbours' counts and shares take in part of that weight.", "The d shell of Ce is wide enough to take in part of the neighbours' states, so its weight in the filled states can be too high.", "These states are calculated without spin–orbit coupling, which would split Ce 4f.", "The remaining notes are on the crystal's structure and ground state.", "r²SCAN leaves the 4f electron of trivalent Ce at the Fermi level, which can make an insulator a metal. A partly filled 4f shell has several states in r²SCAN, and a calculation can end in one that is up to 0.1 eV per atom above the lowest.", "Beside the open 4f shell of trivalent Ce, Eu or Yb, the gap in r²SCAN+rVV10 usually opens at the 4f levels, and was 4 to 8 times too narrow in our tests on five oxides.", "r²SCAN+rVV10 can choose the wrong magnetic order, or give one to a crystal that really has none."], "caution": "The crystal's structure or ground state is in some doubt; see the notes after the results.", "values": {"filled_shells": {"K 3p": {"electrons_per_atom": 6.0, "centre_eV": -14.25, "lower_mark_eV": -14.4, "upper_mark_eV": -13.7}, "Ce 5d": {"electrons_per_atom": 1.7, "centre_eV": null, "lower_mark_eV": null, "upper_mark_eV": -2.9}, "Ce 4f": {"electrons_per_atom": 1.2, "centre_eV": -0.45, "lower_mark_eV": -2.7, "upper_mark_eV": 0.0}, "S 3p": {"electrons_per_atom": 4.8, "centre_eV": -3.19, "lower_mark_eV": -4.1, "upper_mark_eV": -2.4}}, "shares_within_0.3_eV_of_the_valence_band_top_percent": {"Ce 4f": 99, "Ce 5d": 1}, "shares_within_0.3_eV_of_the_conduction_band_bottom_percent": {"Ce 4f": 54, "Ce 5d": 40, "S 3p": 2, "the rest": 4}, "shares_of_the_highest_filled_state_percent": {"Ce 4f": 100}, "shares_of_the_lowest_empty_state_percent": {"Ce 5d": 90, "S 3p": 3, "the rest": 7}, "other_spins_edge_below_the_valence_band_top_eV": 2.21, "other_spins_edge_above_the_conduction_band_bottom_eV": 0.19, "top_and_bottom_have_opposite_spins": false}, "structure": {"cell": {"a": 8.348, "b": 8.475, "c": 11.912}, "sites": [["K", "4c", 0.25, 0.25, 0.25], ["Na", "4a", 0, 0, 0], ["Ce", "4b", 0, 0, 0.5], ["Ce", "4d", 0.25, 0.25, 0.75], ["S", "8h", 0, 0.0217, 0.7413], ["S", "8i", 0.2354, 0.25, 0.5102]], "relaxed_in": "r²SCAN+rVV10", "starting_structure": "a calculated one from the Alexandria database"}, "ground_state": {"method": "r²SCAN+rVV10", "program": "our DFT code", "energy_above_hull_meV_per_atom": 19, "magnetic_order": "ferromagnetic", "kind_of_order_is_decided_in_this_method": false}, "notes_on_the_results": {"notes": ["Part of Ce 5d lies far down, among the s bands, which pull its lower mark down to −12.8 eV, and can pull its centre too, which comes out at −4.51 eV, so neither is given as a value.", "The highest energy at which K 3p holds most of the states is −14.10 eV, and the next band begins 0.70 eV above that.", "The remaining notes are on the crystal's structure and ground state.", "The magnetic order is undecided, since the lowest states are too close to rank with confidence.", "The gap depends on the order: in r²SCAN+rVV10 and on the same k-points, another state, with opposed spins and no net moment, has a gap that is 0.08 eV wider."]}, "run_times": {"this_property": ["Our DFT code, r²SCAN+rVV10 single point with density of states (16 atoms, 5×5×5 k-mesh, 10×10×10 k-mesh for the density of states, spin-polarised): 81 s on 16 vCPUs (AMD EPYC)."]}}